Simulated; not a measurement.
{"property": "capture of carriers at a defect's level", "host": "monoclinic HfO₂", "formula": "HfO2", "space_group": "P2_1/c", "defect": "Al on a site of Hf next to Si on a site of Hf", "symbol": "Al_Hf–Si_Hf", "level": "(-2/-3)", "method": "Every value is calculated by DFT, and not measured, in our plane-wave PAW DFT code. Each is under its method's name: the screened hybrid HSE06; DD-r²SCAN, which is r²SCAN with a share of 1/ε∞ = 0.22 of unscreened exact exchange; the middle-range hybrid HISS; or plain r²SCAN, whose gap is too narrow. The cell has 144 sites, on r²SCAN's lattice, with one mean-value k-point and smooth cutoffs centred on 510 eV (HSE06 and HISS) and 540 eV (DD-r²SCAN and r²SCAN). Each charge's start came from a search of many sites, shapes and spins in r²SCAN and HSE06, on an earlier build. HSE06 relaxed those starts. To find two states that a downhill path joins, one charge's structure is then given the other charge and relaxed. Each method relaxed both states at those spins, and followed each along the line through the minima, with closed shells kept unpolarised. Lower electronic states were searched for at both minima's structures, and not at the other points. The points take a looser SCF tolerance than the default, which moved a test's energy by under 0.2 meV. Where the carrier leaves its orbital on the defect, the difference of the two curves is extended as a straight line. Levels have Kumagai and Oba's correction (Phys. Rev. B 89, 195205), and count from that method's own band edges. The ions beyond the cell are added, as a second vibration that a point charge displaces, to the relaxation energies, Huang–Rhys factors, light, barriers and cross-sections. Cross-sections follow Alkauskas, Yan and Van de Walle (Phys. Rev. B 90, 075202), on each method's anharmonic curves. All take HSE06's electron–phonon coupling with the bands within 26 meV of the edge, uncorrected for the cell's charge, and a point charge's Sommerfeld factor at HSE06's harmonic mean mass. That analysis is by our own code. There is no spin–orbit coupling, dispersion term, vibrational entropy or narrowing of the gap by vibrations.", "lab_check": {"result": "This kind missed most of the marks that were set before it was compared with measurements. Only its levels passed. The figures are HSE06's, mostly for Si, Ge and GaN, and no gate oxide or silicon nitride was checked.", "levels": "Passed in HSE06 and DD-r²SCAN, and missed in the other two. 55 of 57 were found, and missed by 0.13 eV on average (10% of the gap), and by up to 0.67. DD-r²SCAN's missed by 0.13, HISS's by 0.18 and r²SCAN's by 0.28. Differences within a host missed by 0.14 eV, which is 90% of their mean size, though those over 0.2 eV had the right sign in 93% of pairs. The only three in oxides (Ga₂O₃ and ZnO) were all about 0.4 eV too shallow (34 to 71% of their depth). HSE06's gaps of GaN and AlN are 8% too narrow, and the other hybrids' 5 to 16% too wide. Oxides' gaps may be further off.", "relaxation_energies": "Missed. 20 were too large by 0.17 eV on average (53% of the measured mean), as an offset and not a factor, and the other hybrids' were larger still. In GaN about 0.07 eV of that comes from how the measured ones are defined. Changes within a host were good to 28%, and those over 0.1 eV had the right sign in 96% of pairs. Ten phonon energies were 37% too low, largely as they leave out the ions beyond the cell.", "light": "Missed. All 16 energies were too low, by 0.45 eV on average (17%; DD-r²SCAN's missed by 12% and HISS's by 11%) and by up to 1.3 in ZnO, though changes over 0.2 eV within a host all had the right sign. Ten widths in GaN were within 11% on average, but their order was unreliable.", "cross_sections": "Missed badly. 30 of 44 got a value. The 16 that release under three times their relaxation energy were off by a median factor of 10, and by up to 10⁵. The other 14 were off by a median factor of about 6,000, and by up to 10¹⁰ or more, nearly all too low, as were all 7 at attractive centres.", "barriers": "Missed. The cross-sections' own had a value for only 11, which missed by 0.02 eV on average, or as much as their size. Of the 16 classical barriers on the curves, 8 were under 0.1 eV, and the rest were 0.12 to 2.3 eV. So a high barrier or a small cross-section here doesn't show that the real capture is slow."}, "known_error": "A random sample, of 69 levels of 25 defects, was repeated in HSE06 in a cell about twice as large, at one k-point. In gaps over 2 eV the levels moved by 0.3% of the gap on average, the relaxation energies by 1.5% of their mean and the barriers by 5% of theirs. In narrower gaps those were 1.3%, 7% and 27%, the last mostly in a few cases. Cross-sections typically moved under twofold, but at worst by over 10⁵ (in Ge). By the later, fuller set of those repeats, about one in nine distances between the minima, and one in seven Huang–Rhys factors, moved by 10% or more. Searching 26 crossings in all coordinates changed their barriers by about 20% of their mean, and lowered 5 by over 0.1 eV. In a small cell, VASP's HSE06 repeated 172 sums of the two relaxation energies to 0.3% of their mean in the wider gaps, and to 0.5% in the narrower. In one more it ended in another electronic state, and was 55% higher. A barrier that rests on an extended curve is rough. Searching 61 defects again, with three times the random moves, found a lower state at 7 of their 183 stable charges (4%).", "definitions": "Q is the mass-weighted distance along the straight line from the higher charge's minimum (x = 0) to the lower's (x = 1). A charge's relaxation energy is its energy at the other's structure above its own minimum. Its phonon energy is from the cell's curvature along Q about that minimum, and its Huang–Rhys factor counts the phonons in its relaxation. A barrier on the curves is the least classical energy at which the two states meet, with the carrier at its band's edge. Tunnelling or a crossing off the line can make a real activation energy far lower, and a repulsive centre's field adds to it. Marcus's is (released − λ)²/4λ, for the mean relaxation energy λ, where the two are within twofold. A capture is inverted if it releases more than the final charge's relaxation energy. Light's energies are vertical ones, between the level and that band's edge. They're given where they lie in the gap and both charges keep the carrier on the defect, and don't show that it glows. A width is at half height, for a Gaussian. It takes one vibration along the line for all those in the cell, and so is narrower than they would give wherever soft and stiff ones both take part. A cross-section is for direct capture by many phonons alone, into one final structure, and is the coefficient over √(3kT/m), with the density-of-states mass. It leaves out capture through excited or hydrogen-like states, other vibrations, Auger capture and light, so a real one can be far larger. The carrier is taken to be in its band, though many oxides trap holes by themselves. A host's atom between the sites, with an empty site beside it, has sometimes just swung aside by about 1 Å, with its bonds whole. A small v is a vacancy.", "notes_with_values_in_HSE06_unless_they_name_another_method": ["In this host HSE06 traps a hole with no defect, about 0.11 eV from its band's edge. So a defect binds one only by as much as its level is deeper than that.", "Some of these results are doubtful; see the notes after them."], "band_gap_eV": {"HSE06": 5.72, "DD-r²SCAN": 6.58, "HISS": 6.58, "r²SCAN": 4.59}, "level_above_valence_band_eV": {"HSE06": 5.01, "DD-r²SCAN": 5.67, "HISS": 5.81, "r²SCAN": 4.33}, "distance_between_the_minima_u½Å": {"HSE06": 1.97, "DD-r²SCAN": 1.98, "HISS": 1.99, "r²SCAN": 1.91}, "longest_move_of_an_atom_Å": {"HSE06": 0.17, "DD-r²SCAN": 0.17, "HISS": 0.17, "r²SCAN": 0.17}, "part_of_each_relaxation_energy_from_ions_beyond_the_cell_eV": 0.28, "states": [{"charge": -2, "net_spin_μB": 1, "structure_in_HSE06": "One Al lies on a 7-fold site of Hf, with 6 O at 1.89 to 2.18 Å. One Si lies 0.61 Å from a 7-fold site of Hf, with 3 O at 1.66 to 1.69 Å. Those two atoms are 4.15 Å apart.", "relaxation_energy_eV": {"HSE06": 1.28, "DD-r²SCAN": 1.32, "HISS": 1.39, "r²SCAN": 1.17}, "phonon_energy_meV": {"HSE06": 48, "DD-r²SCAN": 48, "HISS": 50, "r²SCAN": 46}, "Huang_Rhys_factor": {"HSE06": 24.0, "DD-r²SCAN": 25.0, "HISS": 26.0, "r²SCAN": 23.0}}, {"charge": -3, "net_spin_μB": 0, "structure_in_HSE06": "One Al lies on a 7-fold site of Hf, with 6 O at 1.87 to 2.19 Å. One Si lies 0.47 Å from a 7-fold site of Hf, with 3 O at 1.77 to 1.81 Å. Those two atoms are 4.13 Å apart.", "relaxation_energy_eV": {"HSE06": 1.11, "DD-r²SCAN": 1.16, "HISS": 1.25, "r²SCAN": 0.92}, "phonon_energy_meV": {"HSE06": 43, "DD-r²SCAN": 44, "HISS": 46, "r²SCAN": 41}, "Huang_Rhys_factor": {"HSE06": 22.0, "DD-r²SCAN": 23.0, "HISS": 24.0, "r²SCAN": 19.0}}], "electron_capture": {"reaction": "Al_Hf–Si_Hf(-2) + e⁻ → Al_Hf–Si_Hf(-3)", "centre": "repulsive", "energy_released_eV": {"HSE06": 0.71, "DD-r²SCAN": 0.91, "HISS": 0.77, "r²SCAN": 0.25}, "barrier_on_the_curves_eV": {"HSE06": 0.04, "DD-r²SCAN": 0.02, "HISS": 0.05}, "Marcus's_barrier_eV": {"HSE06": 0.05, "DD-r²SCAN": 0.02, "HISS": 0.06, "r²SCAN": 0.15}, "absorbed_light_that_frees_the_carrier_eV": {"HSE06": 1.99, "DD-r²SCAN": 2.24, "HISS": 2.16, "r²SCAN": 1.42}, "direct_multiphonon_cross_section_at_300_K_cm²": {"HSE06": 9.3e-19, "DD-r²SCAN": 2.4e-18, "HISS": 6.1e-19, "r²SCAN": 1.6e-20}, "its_range_among_the_hybrids_in_decades": 0.6, "in_HSE06": {"coupling_eV_per_u½Å": 0.05, "coupling_taken_at": "Al_Hf–Si_Hf(-3)", "Sommerfeld_factor_at_300_K": 0.00016, "coefficient_at_300_K_cm³_per_s": 8.7e-12, "cross_section_cm²": {"150 K": 5.7e-20, "450 K": 3.5e-18}, "its_activation_energy_near_300_K_eV": 0.09}}, "hole_capture": {"reaction": "Al_Hf–Si_Hf(-3) + h⁺ → Al_Hf–Si_Hf(-2)", "centre": "attractive", "energy_released_eV": {"HSE06": 5.01, "DD-r²SCAN": 5.67, "HISS": 5.81, "r²SCAN": 4.33}, "barrier_rests_on_an_extended_curve_in": "r²SCAN", "barrier_on_the_curves_eV": {"HSE06": "over 2.5", "DD-r²SCAN": "over 2.5", "HISS": "over 2.5"}, "Marcus's_barrier_eV": {"HSE06": "over 2.5", "DD-r²SCAN": "over 2.5", "HISS": "over 2.5", "r²SCAN": "over 2.5"}, "emitted_light_eV": {"HSE06": 3.73, "DD-r²SCAN": 4.34, "HISS": 4.41, "r²SCAN": 3.17}, "its_width_at_0_K_eV": {"HSE06": 0.62, "DD-r²SCAN": 0.63, "HISS": 0.65, "r²SCAN": 0.6}, "doubts_on_the_cross_section": "In HSE06 the capture releases over three times its relaxation energy, where one vibration gives far too little, and other routes usually take over. An attractive centre often captures much faster through its hydrogen-like states.", "direct_multiphonon_cross_section_at_300_K_cm²": {"HSE06": "under 1e-24", "DD-r²SCAN": "under 1e-24", "HISS": "under 1e-24", "r²SCAN": "under 1e-24"}, "in_HSE06": {"coupling_eV_per_u½Å": 0.015, "coupling_taken_at": "Al_Hf–Si_Hf(-2)", "Sommerfeld_factor_at_300_K": 45.0}}, "agreement_between_methods": {"the_level_lies": {"in the gap's upper half": "HSE06, DD-r²SCAN, HISS and r²SCAN"}, "the_lower_barrier_on_the_curves_is": {"the electron's": "HSE06, DD-r²SCAN, HISS and r²SCAN"}, "the_electron's_capture_is": {"not inverted": "HSE06, DD-r²SCAN, HISS and r²SCAN"}, "the_hole's_capture_is": {"inverted": "HSE06, DD-r²SCAN, HISS and r²SCAN"}, "range_of_λ_among_the_hybrids_as_percent_of_its_mean": 10}, "atoms_in_HSE06": {"orbital_that_takes_the_carrier": "By Löwdin's projections at x = 0.5 and one k-point, which can make like atoms differ, it has 63% on Si1 (mostly s), and 3% on the half of the atoms that is furthest from the defect.", "bonds_and_near_distances_that_change_most_Å_from_-2_to_-3": ["O3–Si1 1.692 → 1.814", "O1–Si1 1.663 → 1.772", "O2–Si1 1.667 → 1.766", "O2–Hf1 2.177 → 2.107", "O1–Hf2 2.119 → 2.059", "O11–Hf3 2.104 → 2.053"], "columns": "atom | place at x = 0, in Å from the defect's middle | move to x = 1, in Å | moments at x = 0 and 1, in μB | Bader charges likewise", "nearest_atoms": ["Al1 | -0.44 1.56 1.30 | -0.01 0.02 0.01 | 0.00 0.00 | 2.59 2.59", "Si1 | 0.44 -1.56 -1.30 | -0.12 0.06 -0.05 | 0.56 0.00 | 2.50 1.82", "O1 | 1.05 -2.83 -2.17 | 0.02 -0.03 -0.01 | 0.05 0.00 | -1.55 -1.52", "O2 | 1.66 -0.43 -1.22 | 0.08 -0.03 0.00 | 0.06 0.00 | -1.53 -1.51", "O3 | 0.68 -2.09 0.29 | 0.01 -0.04 0.02 | 0.05 0.00 | -1.53 -1.50", "O4 | 1.12 0.50 1.43 | -0.01 0.00 -0.01 | 0.00 0.00 | -1.45 -1.46", "O5 | -1.31 0.56 -0.06 | -0.06 0.07 0.03 | 0.02 0.00 | -1.47 -1.48", "O6 | 0.20 2.25 2.98 | 0.00 0.01 0.00 | 0.00 0.00 | -1.44 -1.45", "O7 | 0.50 3.02 0.43 | 0.00 0.01 0.00 | 0.00 0.00 | -1.47 -1.47", "O8 | -2.03 2.68 2.02 | 0.00 0.01 0.00 | 0.00 0.00 | -1.48 -1.48", "O9 | -1.59 0.07 2.39 | 0.00 0.00 0.01 | 0.00 0.00 | -1.43 -1.43", "O10 | -1.78 -2.59 -0.37 | -0.12 -0.09 0.09 | 0.05 0.00 | -1.39 -1.38", "O11 | -0.83 0.18 -2.99 | -0.06 0.08 -0.09 | 0.05 0.00 | -1.37 -1.36", "Hf1 | 2.38 -0.92 0.77 | -0.04 -0.02 -0.03 | 0.01 0.00 | 2.74 2.74", "Hf2 | 2.80 -4.00 -1.91 | -0.02 0.01 0.00 | 0.01 0.00 | 2.76 2.75", "Hf3 | 0.28 1.59 -4.09 | 0.00 0.01 -0.02 | 0.01 0.00 | 2.76 2.76"]}, "curves_in_HSE06": {"columns": "x | Q in u½Å | the cell's energy in eV above its own minimum, of Al_Hf–Si_Hf(-2) | of Al_Hf–Si_Hf(-3). Brackets mark a point that the curve leaves out, as one charge's electrons are changing their state there or before it, and a dash one that wasn't obtained.", "points": ["-1.58 | -3.12 | 2.524 | –", "-1.14 | -2.25 | 1.387 | (2.924)", "-0.75 | -1.48 | 0.601 | (2.158)", "-0.37 | -0.72 | 0.144 | 1.444", "0.00 | 0.00 | 0.000 | 0.824", "0.25 | 0.49 | 0.065 | 0.477", "0.50 | 0.98 | 0.256 | 0.216", "0.75 | 1.48 | 0.568 | 0.054", "1.00 | 1.97 | 0.992 | 0.000", "1.40 | 2.76 | 1.885 | 0.140", "1.83 | 3.60 | 3.099 | 0.594", "2.77 | 5.46 | 6.458 | 2.584"]}, "host_crystal": {"primitive_cell_Å": ["5.1136 0.0000 -0.0068", "0.0000 5.1816 0.0000", "-0.8647 0.0000 5.2237"], "supercell_matrix": [[-1, 2, -1], [1, 2, 1], [2, -1, -1]], "nearest_image_Å": 12.4, "means_over_directions_in_r²SCAN": {"optical_permittivity": 4.55, "static_permittivity": 17.6, "mean_longitudinal_optical_phonon_meV": 83}, "masses_of_one_band_and_valley_in_HSE06": {"electron": {"density_of_states": 1.6, "harmonic_mean": 1.3}, "hole": {"density_of_states": 3.1, "harmonic_mean": 2.7}}}, "notes_on_the_results": {"notes_with_values_in_HSE06_unless_they_name_another_method": ["This Al_Hf–Si_Hf(-2) lies 0.07 eV above the lowest that was found at that charge, and so is metastable. The level between the two charges' lowest states is at 5.08 eV from the valence band's edge.", "Al_Hf–Si_Hf(-2) is never the lowest charge (a negative U), by at least 0.19 eV: -1 and -3 are equal at 5.27 eV from the valence band's edge."]}, "run_times": ["HSE06 relaxation and search for lower electronic states in our DFT code, 4 runs (144 atoms): 28 to 40 s each on one H100.", "HSE06 in our DFT code: both charges' relaxations, the points of both curves, and the searches for lower electronic states (144 atoms): 251 s on one H100.", "HSE06 relaxation of the perfect supercell, and band edges in the primitive cell, in our DFT code (144 atoms): 19 s on one H200.", "HSE06 electron–phonon couplings with the band edges in our DFT code (144 atoms): 162 s on one H100.", "DD-r²SCAN in our DFT code: both charges' relaxations, the points of both curves, and the searches for lower electronic states (144 atoms): 293 s on one H100.", "DD-r²SCAN relaxation of the perfect supercell, and band edges in the primitive cell, in our DFT code (144 atoms): 17 s on one H200.", "HISS in our DFT code: both charges' relaxations, the points of both curves, and the searches for lower electronic states (144 atoms): 305 s on one H100.", "HISS relaxation of the perfect supercell, and band edges in the primitive cell, in our DFT code (144 atoms): 49 s on one H200.", "r²SCAN in our DFT code: both charges' relaxations, the points of both curves, and the searches for lower electronic states (144 atoms): 1,394 s on 32 vCPUs (Intel Xeon 6975P-C).", "r²SCAN relaxation of the perfect supercell, and band edges in the primitive cell, in our DFT code (144 atoms): 20 s on 32 vCPUs (AMD EPYC)."]}